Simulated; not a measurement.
{"guest": "H", "face": "ZrSi₂(021)", "about": "H on the face and between the atoms under it. That bears on whether it gathers at the face of a growing film of ZrSi2, or is buried in it. The face was cut from the crystal with a = 3.70, b = 14.79, c = 3.67 Å, with Si outermost.", "coverage": "6 H atoms in the cell, or 9.8 on each nm². One goes under the face while the others stay on their sites.", "method": "Plane-wave PAW DFT in VASP 6.6.1, with its usual datasets at 450 eV. rev-vdW-DF2 made the structures, from the proposals of the learned potential PET-MAD. RPBE, BEEF-vdW and r²SCAN+rVV10 are single points on those, with all lengths scaled to each one's own lattice. The face is an ideal one, in a small cell with no other defect, and energies are electronic unless they say otherwise. The slab is Zr16Si32, 12.2 Å thick with its lowest 16 atoms held, in a cell of 0.61 nm² by 25.7 Å. Its k-mesh is 3×3 for structures and 4×5 shifted for energies, which are extrapolated from a Gaussian smearing of 0.2 eV, and have a dipole correction. The slab's runs have no spin, and each state was tested for a magnet from one start in rev-vdW-DF2. Against rev-vdW-DF2's, lengths are +0.7% in RPBE, +0.0% in BEEF-vdW, -0.2% in r²SCAN+rVV10. A depth is measured from the surface that a ball of radius 4 Å traces as it rolls over the film's nuclei. An atom is on the face where that is negative, shallow down to 2.58 Å, and deep from there to 5.16 Å.", "search": "PET-MAD relaxed 64 layers on the lone atom's sites, and DFT 3 of them. The layer is the lowest whose atoms all stay apart and on the face. The atom that goes under is PET-MAD's most weakly bound, among those whose removal moves no other by over 0.9 Å, if there are any. PET-MAD relaxed 480 starts of that atom, on the face and under it, and found 90 minima that leave the other atoms on their sites. DFT relaxed the lowest few of each zone, and also started in up to three shallow holes where PET-MAD has no minimum. A zone's state is the lowest that ended there. Any structure in which whole planes of the film had slid was set aside, even if lower, since these values are for the unfaulted film. PET-MAD then tried 96 bands between near minima, and 48 pushes of the atom. A top is the highest saddle that DFT converged on the lowest route that was found between two states, and was followed down on both sides. A route may begin at any site on the face whose depth is less than −0.8 Å, since moves along the face are taken to be easier. A lower state or route may exist, and a hop this near the face needn't have the bulk's barrier.", "known_errors": ["Our check against measurements, mostly quoted ones, had only lone atoms in pure metals, with no halogen and only two on a lattice site. It added the interstitials' zero-point energies. For the deepest H's energy against the enthalpy of solution in the bulk, in 14 cases (H), rev-vdW-DF2 was off by a mean 0.11 eV (24% of their mean size), and by 21% in the changes between them, which met our mark. The first figure is 42% in RPBE, 52% in BEEF-vdW and 23% in r²SCAN+rVV10. For the face's state against the deepest, beside the enthalpy of segregation, in 15 cases (C, S, Si and H), rev-vdW-DF2 was off by a mean 0.29 eV (23% of their mean size), and by 56% in the changes between them, which missed our mark. The first figure is 25% in RPBE, 25% in BEEF-vdW and 30% in r²SCAN+rVV10. Those on a lattice site were off by 0.70 eV (50%) and 0.75 eV (79%), against measurements that we had marked beforehand as weak.", "For the barriers against measured ones, most of which are of diffusion in the bulk and were set beside the inner hop's, in 15 cases (C, H, N and O), rev-vdW-DF2 was off by a mean 0.24 eV (18% of their mean size), and by 34% in the changes between them, which missed our mark. The first figure is 17% in RPBE, 19% in BEEF-vdW and 19% in r²SCAN+rVV10.", "In random samples, the differences between a case's states and tops moved by a mean 0.01 eV (1% of their mean size) and at most 0.10 eV, in 174 cases, with two more k-points each way in rev-vdW-DF2. Lone atoms' formation energies then moved by a mean 0.01 eV (1% of their mean size) and at most 0.14 eV, in 171 cases. The Bader charges' grid wasn't tested.", "Our DFT code, a second code with its own datasets, differed on the energies between states and tops by a mean 0.02 eV (1% of their mean size) and at most 0.14 eV, in 122 cases, and in r²SCAN+rVV10 by a mean 0.02 eV (1% of their mean size) and at most 0.15 eV, in 122 cases. It didn't repeat the formation energies.", "On lattice sites, a larger slab moved those differences in rev-vdW-DF2 by a mean 0.11 eV (13% of their mean size) and at most 0.53 eV, in 18 cases, and the formation energies by a mean 0.09 eV (5% of their mean size) and at most 0.59 eV, in 20 cases.", "Between the atoms, a larger slab moved those differences in rev-vdW-DF2 by a mean 0.08 eV (4% of their mean size) and at most 0.37 eV, in 9 cases, and the formation energies by a mean 0.05 eV (4% of their mean size) and at most 0.20 eV, in 9 cases.", "With three times the starts, on the same potential, 1 of 119 states and 1 of 15 tops were new or over 0.05 eV lower."], "states": {"on the face": {"mean_formation_energy_eV": {"from": "½ H2, in the gas", "rev-vdW-DF2": -0.19, "RPBE": -0.06, "BEEF-vdW": -0.08, "r²SCAN+rVV10": -0.22, "range": "0.16 eV, 116% of their mean size", "signs": "agree"}, "in_rev-vdW-DF2": {"depth_Å": -1.51, "height_over_the_clean_face's_outermost_atoms_Å": 1.72, "nearest_neighbours_Å": {"Si": [1.51]}, "nearest_other_guest_Å": 2.33, "bader_charge_e": -0.58, "largest_move_of_a_film_atom_Å": 0.31, "strain_energy_of_the_film_without_its_guests_on_the_structures_mesh_eV": 0.7, "wavenumbers_cm-1": "463 606 1993", "it_and_its_neighbours_Å": "H 0.00 0.00 1.72; Si -0.03 -0.09 0.21; H -3.17 -2.73 0.51; H 3.13 -1.83 0.37; H -4.02 0.90 0.54; H -1.66 -0.46 0.15; H 2.29 1.81 0.37"}}, "shallow": {"energy_over_that_on_the_face_eV": {"rev-vdW-DF2": 0.91, "RPBE": 0.97, "BEEF-vdW": 1.05, "r²SCAN+rVV10": 0.97, "range": "0.14 eV, 14% of their mean size", "signs": "agree"}, "in_rev-vdW-DF2": {"depth_Å": 1.88, "height_over_the_clean_face's_outermost_atoms_Å": -2.93, "nearest_neighbours_Å": {"Si": [1.8, 1.92], "Zr": [1.98, 2.06]}, "nearest_other_guest_Å": 4.03, "bader_charge_e": -0.55, "largest_move_of_a_film_atom_Å": 0.26, "strain_energy_of_the_film_without_its_guests_on_the_structures_mesh_eV": 0.59, "wavenumbers_cm-1": "596 832 1305", "it_and_its_neighbours_Å": "H 0.00 0.00 -2.93; Si 1.45 -0.81 -2.24; Si -1.67 0.51 -3.73; Zr -0.54 0.70 -1.15; Zr 1.06 1.07 -4.33; H -2.06 0.25 0.53; H -4.21 1.20 0.37; H -1.28 -3.28 0.54; H -0.58 2.55 0.16; H -3.43 -2.39 0.38"}}, "deep": {"energy_over_that_on_the_face_eV": {"rev-vdW-DF2": 1.0, "RPBE": 1.07, "BEEF-vdW": 1.14, "r²SCAN+rVV10": 1.06, "range": "0.14 eV, 13% of their mean size", "signs": "agree"}, "in_rev-vdW-DF2": {"depth_Å": 4.16, "height_over_the_clean_face's_outermost_atoms_Å": -5.03, "nearest_neighbours_Å": {"Si": [1.64], "Zr": [2.03, 2.03]}, "nearest_other_guest_Å": 6.42, "bader_charge_e": -0.63, "largest_move_of_a_film_atom_Å": 0.26, "strain_energy_of_the_film_without_its_guests_on_the_structures_mesh_eV": 0.63, "wavenumbers_cm-1": "453 1275 1318", "it_and_its_neighbours_Å": "H 0.00 0.00 -5.03; Si -1.57 -0.37 -5.36; Zr 0.85 -1.70 -4.32; Zr 0.04 1.91 -4.32; H -3.08 1.11 0.53; H 3.22 2.04 0.39; H -2.29 -2.45 0.54; H -1.61 3.38 0.18; H 4.01 -1.56 0.37"}}}, "barriers": {"rates": "By transition-state theory for one atom, at kT/h over the highest in free energy of the top and the two states, with no tunnelling or count of equivalent paths. Only that atom vibrates, harmonically and as in rev-vdW-DF2, with modes under 50 cm⁻¹ raised to that. At a top it has the two modes across its own motion.", "°C": [200, 300, 400], "from the face to the shallow state": {"route": "PET-MAD's route has 1 saddle. DFT tried the tops of 2 routes.", "inward": {"barrier_eV": {"rev-vdW-DF2": 1.13, "RPBE": 1.18, "BEEF-vdW": 1.26, "r²SCAN+rVV10": 1.21, "range": "0.13 eV, 11% of their mean size"}, "rev-vdW-DF2_zero_point_change_to_the_top_eV": -0.05, "rev-vdW-DF2_prefactor_at_300_°C_per_s": "7.5e+12", "log10_rate_constant_per_s": {"rev-vdW-DF2": [1.4, 3.4, 4.8], "RPBE": [0.9, 3.0, 4.5], "BEEF-vdW": [0.0, 2.3, 3.9], "r²SCAN+rVV10": [0.5, 2.7, 4.2], "range": [1.4, 1.1, 0.9]}}, "outward": {"barrier_eV": {"rev-vdW-DF2": 0.23, "RPBE": 0.21, "BEEF-vdW": 0.21, "r²SCAN+rVV10": 0.24, "range": "0.03 eV, 13% of their mean size"}, "rev-vdW-DF2_zero_point_change_to_the_top_eV": -0.03, "rev-vdW-DF2_prefactor_at_300_°C_per_s": "9.2e+12", "log10_rate_constant_per_s": {"rev-vdW-DF2": [10.9, 11.3, 11.6], "RPBE": [11.1, 11.5, 11.7], "BEEF-vdW": [11.0, 11.4, 11.7], "r²SCAN+rVV10": [10.7, 11.1, 11.5], "range": [0.4, 0.4, 0.2]}}, "top_in_rev-vdW-DF2": {"depth_Å": 1.42, "height_over_the_clean_face's_outermost_atoms_Å": -2.53, "nearest_neighbours_Å": {"Si": [1.73, 2.08, 2.17], "Zr": [1.92]}, "nearest_other_guest_Å": 3.67, "bader_charge_e": -0.5, "largest_move_of_a_film_atom_Å": 0.22, "strain_energy_of_the_film_without_its_guests_on_the_structures_mesh_eV": 0.54, "wavenumbers_cm-1": "826 1355", "it_and_its_neighbours_Å": "H 0.00 0.00 -2.53; Si 1.70 -0.12 -2.26; Zr -0.32 1.31 -1.16; Si -1.79 -0.93 -2.01; Si -1.38 1.18 -3.73; H -1.83 0.91 0.51; H -3.99 1.84 0.37; H -1.04 -2.63 0.53; H -0.36 3.27 0.22; H -3.19 -1.75 0.37"}, "minima_on_its_two_sides_in_rev-vdW-DF2": {"outer": {"is": "on the face", "depth_Å": -1.13, "eV_against_the_top_on_the_structures_mesh": -0.94}, "inner": {"is": "shallow", "depth_Å": 1.88, "eV_against_the_top_on_the_structures_mesh": -0.22}}}, "from the shallow state to the deep state": {"route": "PET-MAD's route has 2 saddles, of which DFT tried the highest 2.", "inward": {"barrier_eV": {"rev-vdW-DF2": 0.36, "RPBE": 0.35, "BEEF-vdW": 0.35, "r²SCAN+rVV10": 0.39, "range": "0.04 eV, 11% of their mean size"}, "rev-vdW-DF2_zero_point_change_to_the_top_eV": -0.03, "rev-vdW-DF2_prefactor_at_300_°C_per_s": "8.9e+12", "log10_rate_constant_per_s": {"rev-vdW-DF2": [9.4, 10.1, 10.5], "RPBE": [9.5, 10.2, 10.6], "BEEF-vdW": [9.5, 10.2, 10.6], "r²SCAN+rVV10": [9.2, 9.9, 10.4], "range": [0.3, 0.3, 0.2]}}, "outward": {"barrier_eV": {"rev-vdW-DF2": 0.27, "RPBE": 0.25, "BEEF-vdW": 0.26, "r²SCAN+rVV10": 0.3, "range": "0.05 eV, 19% of their mean size"}, "rev-vdW-DF2_zero_point_change_to_the_top_eV": -0.05, "rev-vdW-DF2_prefactor_at_300_°C_per_s": "8.6e+12", "log10_rate_constant_per_s": {"rev-vdW-DF2": [10.6, 11.0, 11.4], "RPBE": [10.8, 11.2, 11.5], "BEEF-vdW": [10.6, 11.1, 11.4], "r²SCAN+rVV10": [10.2, 10.8, 11.1], "range": [0.6, 0.4, 0.4]}}, "top_in_rev-vdW-DF2": {"depth_Å": 2.43, "height_over_the_clean_face's_outermost_atoms_Å": -3.39, "nearest_neighbours_Å": {"Si": [1.67], "Zr": [2.01]}, "nearest_other_guest_Å": 4.67, "bader_charge_e": -0.53, "largest_move_of_a_film_atom_Å": 0.25, "strain_energy_of_the_film_without_its_guests_on_the_structures_mesh_eV": 0.59, "wavenumbers_cm-1": "1049 1137", "it_and_its_neighbours_Å": "H 0.00 0.00 -3.39; Si 1.14 -0.20 -2.19; Zr 0.69 1.64 -4.32; H -2.41 0.89 0.51; H 3.87 1.77 0.37; H -1.64 -2.69 0.54; H -0.96 3.11 0.16; H -3.79 -1.81 0.37"}, "minima_on_its_two_sides_in_rev-vdW-DF2": {"outer": {"is": "shallow", "depth_Å": 1.88, "eV_against_the_top_on_the_structures_mesh": -0.36}, "inner": {"is": "deep", "depth_Å": 3.28, "eV_against_the_top_on_the_structures_mesh": -0.29}}}}, "run_times": ["rev-vdW-DF2 single points on a crystal at several volumes in VASP (6 atoms): 877 s on 16 vCPUs (AMD EPYC).", "RPBE single points on a crystal at several volumes in VASP (6 atoms): 248 s on 16 vCPUs (Intel Xeon).", "BEEF-vdW single points on a crystal at several volumes in VASP (6 atoms): 932 s on 16 vCPUs (Intel Xeon).", "r²SCAN+rVV10 single points on a crystal at several volumes in VASP (6 atoms): 2,069 s on 16 vCPUs (AMD EPYC).", "a search with the learned potential PET-MAD, 9 runs (48 to 54 atoms): 15 to 2,094 s each on 16 vCPUs (AMD EPYC, Intel Xeon).", "rev-vdW-DF2 relaxation of a slab in VASP, with the learned potential PET-MAD choosing the steps, 20 runs (48 to 54 atoms): 374 to 2,465 s each on 16 vCPUs (AMD EPYC, Intel Xeon).", "rev-vdW-DF2 single point on a slab in VASP, with Bader's charges by critic2, 8 runs (48 to 54 atoms): 348 to 694 s each on 16 vCPUs (AMD EPYC, Intel Xeon).", "RPBE, BEEF-vdW and r²SCAN+rVV10 single points on a slab in VASP, 6 runs (48 to 54 atoms): 1,363 to 2,170 s each on 16 vCPUs (AMD EPYC, Intel Xeon).", "rev-vdW-DF2 test for spin in VASP (48 atoms): 939 s on 16 vCPUs (AMD EPYC).", "rev-vdW-DF2 test for spin, force constants of a guest, and single point without it in VASP, 5 runs (54 atoms): 1,539 to 2,427 s each on 16 vCPUs (AMD EPYC).", "rev-vdW-DF2 search for a saddle in VASP, with the learned potential PET-MAD choosing the steps, 4 runs (54 atoms): 668 to 1,262 s each on 16 vCPUs (AMD EPYC, Intel Xeon).", "rev-vdW-DF2 relaxations from a saddle's two sides in VASP, with the learned potential PET-MAD choosing the steps, 2 runs (54 atoms): 1,948 to 3,084 s each on 16 vCPUs (AMD EPYC).", "rev-vdW-DF2 relaxation of a molecule, and its single points in four functionals, in VASP (2 atoms): 132 s on 16 vCPUs (AMD EPYC)."]}